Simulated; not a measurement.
{"formula": "Na8As2Se", "space_group": "C2/m", "property": "electric field gradients and quadrupole couplings", "method": {"name": "r²SCAN+rVV10", "program": "dft", "known_error": "In our tests on 74 crystals, 83 quadrupole couplings of various elements lay typically 10% from the measured ones, and within 25% four times in five, though small ones can be far off."}, "notes": ["The gradients are for atoms at rest. Vzz is the tensor's principal value of largest size. A coupling is the size of eQVzz/h, for the isotope's tabulated quadrupole moment Q (Stone, IAEA, INDC(NDS)-0833, 2021). A site's number counts its element's sites in the structure's order."], "caution": "The crystal's structure or ground state is in some doubt; see the notes after the results.", "values": {"sites": {"Na1": {"Vzz_1e21_V_per_m2": 2.14, "asymmetry": 0.16, "isotope": "23Na", "quadrupole_coupling_size_MHz": 5.39, "highest_NQR_line_MHz": 2.71}, "Na2": {"Vzz_1e21_V_per_m2": 0.37, "asymmetry": 0.76, "isotope": "23Na", "quadrupole_coupling_size_MHz": 0.926, "highest_NQR_line_MHz": 0.505}, "Na3": {"Vzz_1e21_V_per_m2": 1.29, "asymmetry": 0.57, "isotope": "23Na", "quadrupole_coupling_size_MHz": 3.24, "highest_NQR_line_MHz": 1.71}, "Na4": {"Vzz_1e21_V_per_m2": -0.84, "asymmetry": 0.22, "isotope": "23Na", "quadrupole_coupling_size_MHz": 2.12, "highest_NQR_line_MHz": 1.07}, "As": {"Vzz_1e21_V_per_m2": -3.45, "asymmetry": 0.78, "Vzz_axis": "along b", "isotope": "75As", "quadrupole_coupling_size_MHz": 26.0, "highest_NQR_line_MHz": 14.2}, "Se": {"Vzz_1e21_V_per_m2": -1.64, "asymmetry": 0.77}}}, "structure": {"cell": {"a": 17.095, "b": 4.902, "c": 6.898, "beta": 113.21}, "sites": [["Na", "4i", 0.1038, 0, 0.4379], ["Na", "4i", 0.1668, 0, 0.9439], ["Na", "4i", 0.2892, 0, 0.7003], ["Na", "4i", 0.4847, 0, 0.2357], ["As", "4i", 0.3317, 0, 0.3266], ["Se", "2a", 0, 0, 0]], "relaxed_in": "r²SCAN+rVV10", "starting_structure": "a calculated one from the Alexandria database"}, "ground_state": {"method": "r²SCAN+rVV10", "program": "dft", "energy_above_hull_meV_per_atom": 27, "magnetic_order": "none"}, "notes_on_the_results": {"notes": ["By Löwdin's projections, As's p orbital along the axis of Vzz holds 1.62 electrons, and the two across it 1.59 each on average. These counts move charge from anions to cations, so they compare only between sites with like neighbours, and to about 0.03 electron. In our tests an imbalance of under 0.2 electron followed the gradient poorly.", "The remaining notes are on the crystal's structure and ground state.", "At its size, the gap in r²SCAN+rVV10 is typically 20 to 40% too narrow, by our tests, and can be under half the real one."]}, "run_times": {"this_property": ["r²SCAN+rVV10 single point with electric field gradients (11 atoms, 160 k-points): 13 s on 16 vCPUs (Intel Xeon).", "r²SCAN+rVV10 single point (11 atoms, 160 k-points): 9 s on 16 vCPUs (AMD EPYC).", "Together these used 5.9 vCPU-minutes."]}}